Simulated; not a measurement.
{"formula": "TlPbI3", "space_group": "Cmcm", "property": "an insulator's gap by self-consistent GW, with excitons in the screening", "method": {"name": "QSGW with the vertex, starting from the crystal as relaxed in r²SCAN+rVV10", "program": "VASP 6.6.1; our DFT code", "as_run": ["QSGW with the vertex, by VASP on top of our DFT code's G₀W₀, on the structure that r²SCAN+rVV10 relaxed in our DFT code, without spin–orbit coupling or phonons. Starting from HSE06, the levels and orbitals are iterated in both G and the screening, first plainly and then with the attraction between electrons and holes in the screening."], "by_quantity": ["band gap, least direct gap: QSGW with the vertex"], "in_general": "Quasiparticle self-consistent GW, with a vertex that adds the attraction between electrons and holes to its screening, and so removes most of plain QSGW's excess. A like method missed measured gaps by 0.3 eV on average over 101 crystals (Großmann and colleagues, 2025). Spin–orbit coupling and phonons, which both narrow gaps, are left out. Our DFT code calculates the first step and VASP the further cycles. Our own scripts extrapolate the first step in plane waves and k-points, add the cycles' change, corrected for their coarse mesh, and interpolate onto denser bands.", "caveats": ["The vertex's step is from 5 k-points, with 48 filled bands and 41 empty ones. The numerical error is about ±0.22 eV, its largest part from the vertex's bands and cycles."]}, "notes": ["QSGW with the vertex, by VASP on top of our DFT code's G₀W₀, on the structure that r²SCAN+rVV10 relaxed in our DFT code, without spin–orbit coupling or phonons. Starting from HSE06, the levels and orbitals are iterated in both G and the screening, first plainly and then with the attraction between electrons and holes in the screening.", "The attraction between electrons and holes makes the electrons screen more strongly, and that is what narrows the gap."], "structure": {"cell": {"a": 4.617, "b": 14.915, "c": 11.796}, "sites": [["Tl", "4c", 0, 0.2473, 0.25], ["Pb", "4a", 0, 0, 0], ["I", "4c", 0, 0.919, 0.25], ["I", "8f", 0, 0.356, 0.5583]], "relaxed_in": "r²SCAN+rVV10", "starting_structure": "a measured one from the Crystallography Open Database"}, "values": {"band_gap_by_QSGW_with_the_vertex_in_eV": 3.61, "least_direct_gap_by_QSGW_with_the_vertex_in_eV": 3.61}, "notes_on_the_results": {"notes": ["Band gap by QSGW with the vertex: 3.61 eV, direct, at the zone-boundary point k = (0, 1, 0). Other k-points, in another valley or along a flat band, lie so near an edge in energy that whether the gap is direct is too close to tell. Taken at face value, the valence band is 0.03 eV lower at a point near k = (0.33, 0, 0) than at the zone-boundary point k = (0, 1, 0). Here k is in the reciprocal axes of the conventional cell.", "Between the two edge states HSE06 gives a gap of 2.80 eV, one step of GW from it gives 3.44, QSGW gives 3.87 and QSGW with the vertex gives 3.61.", "Spin–orbit coupling narrows r²SCAN's gap by 0.81 eV, which isn't included."], "on_the_method": {"uncertainty_of_the_calculation": {"band gap": "0.22 eV"}}}, "run_times": {"this_calculation": ["Our DFT code, G₀W₀@HSE06 quasiparticle energies with their ground state (10 atoms, 6 k-points, 1,000 bands, 100 eV screening cutoff): 3.3 min on 4 vCPUs (AMD EPYC).", "Our DFT code, G₀W₀@HSE06 quasiparticle energies with their ground state (10 atoms, 12 k-points, 1,000 bands, 100 eV screening cutoff): 46 s on 16 vCPUs (Intel Xeon).", "Our DFT code, G₀W₀@r²SCAN quasiparticle energies with their ground state, 2 runs (10 atoms, 4 k-points): 56 s (1,000 bands, 100 eV screening cutoff) and 92 s (1,086 bands, 105 eV screening cutoff) on 4 vCPUs (AMD EPYC).", "Our DFT code, G₀W₀@r²SCAN quasiparticle energies with their ground state (10 atoms, 4 k-points, 2,049 bands, 165 eV screening cutoff): 51 s on 16 vCPUs (AMD EPYC).", "Our DFT code, G₀W₀@r²SCAN quasiparticle energies with their ground state (10 atoms, 4 k-points, 3,960 bands, 260 eV screening cutoff): 91 s on 60 vCPUs (AMD EPYC).", "Our DFT code, r²SCAN+rVV10 single point with band energies, 2 runs (10 atoms, 24 k-points): 9 s (bands at 2 k-points) and 19 s (bands at 4 k-points) on 4 vCPUs.", "Our DFT code, r²SCAN single point, 2 runs (10 atoms): 16 s (24 k-points) and 33 s (96 k-points) on 4 vCPUs (AMD EPYC).", "Our DFT code, r²SCAN single point with band energies, 2 runs (10 atoms, 24 k-points): 17 s (bands at 4 k-points) and 40 s (bands at 49 k-points) on 4 vCPUs (AMD EPYC).", "Our DFT code, r²SCAN+SOC single point with band energies (10 atoms, 24 k-points, with a search for the band edges over many further k-points): 29 s on 16 vCPUs (AMD EPYC)."]}}